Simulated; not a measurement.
{"formula": "FeRh6Pt5", "space_group": "Immm", "property": "Bader charges", "method": {"name": "r²SCAN, with Bader's analysis of the density", "program": "our DFT code", "known_error": "In our tests on over 100 crystals, our DFT code's and VASP's mean charges of an element differed by 0.01 e in the median, and by about 0.3 e at most, in perchlorates, where our DFT code's match a calculation with all the electrons."}, "notes": ["Sites are numbered by element in the order of the structure's list, and are given only where an element's atoms differ by 0.05 e or more.", "A Bader charge is not an oxidation state: in a salt it's usually smaller, and in an alloy it also counts how the atoms share the space.", "Our own script averages the atoms' charges, and gives any maximum of the density on a bond between two like atoms of a non-metal or metalloid to those atoms.", "Electrons between the atoms, as in an electride, count as an atom's unless the density has a maximum there.", "The values leave out spin–orbit coupling.", "The remaining notes are on the crystal's structure and ground state.", "r²SCAN puts the magnetic metals Cr, Fe and Co too low in energy beside many of their compounds, so one that has been made can seem unstable, most of all where that element is among its competing phases.", "r²SCAN can give a metal moments that are too large, or that the real one lacks, and can choose the wrong order."], "values": {"mean_charges_e": {"Fe": 0.88, "Rh": 0.08, "Pt": -0.27}, "charges_of_unlike_sites_e": {"Pt1": -0.16, "Pt2": -0.23, "Pt3": -0.37}, "mean_basin_volumes_Å3": {"Fe": 9.6, "Rh": 13.8, "Pt": 15.8}}, "structure": {"cell": {"a": 3.859, "b": 7.69, "c": 11.561}, "sites": [["Fe", "2a", 0, 0, 0], ["Rh", "4h", 0, 0.2594, 0.5], ["Rh", "8l", 0, 0.2454, 0.1652], ["Pt", "2d", 0.5, 0, 0.5], ["Pt", "4i", 0, 0, 0.3372], ["Pt", "4j", 0.5, 0, 0.1641]], "relaxed_in": "r²SCAN", "starting_structure": "a calculated one from the Alexandria database"}, "ground_state": {"method": "r²SCAN", "program": "our DFT code", "energy_above_hull_meV_per_atom": 30, "magnetic_order": "antiferromagnetic"}, "run_times": {"this_property": ["Our DFT code, r²SCAN single point with Bader charges (24 atoms, 270 k-points, spin-polarised): 87 s on 16 vCPUs (AMD EPYC)."]}}